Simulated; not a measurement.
{"formula": "BiInSnCl6", "space_group": "P-31c", "property": "relaxed structure and formation energy", "method": {"name": "r²SCAN+rVV10", "program": "dft"}, "notes": ["A learned potential took the relaxation's first steps, and DFT finished it. No distortion of lower symmetry was looked for, except any that an order of spins or orbitals brings, so the crystal may be unstable against one.", "The values with spin–orbit coupling rest on a further run, with no atom moved. All the others leave it out. In our tests on four compounds of Pb, formation energies lay 0.12 eV per atom below measured enthalpies on average without the coupling, and 0.03 below with it.", "The hull is built from a list of measured and predicted phases of these elements, in the same method. Most of those were relaxed by a learned potential and then loosely by DFT, which in a few left the potential's cell as it was.", "Without spin–orbit coupling, which lowers free atoms of Tl, Pb, Bi and Po, the cohesive energy is too high.", "Our list of phases has no other structure of this formula, so none was compared.", "Without spin–orbit coupling, the gap in r²SCAN+rVV10 of a compound of Pb, Bi or Po can be far wider than the real one, as it is in PbTe and Bi₂Te₃.", "With spin–orbit coupling a gap in r²SCAN+rVV10 is usually too narrow, so it needn't be nearer the real one than the gap without."], "values": {"formation_energy_eV_per_atom": -1.127, "energy_above_hull_meV_per_atom": 111, "cohesive_energy_eV_per_atom": 2.96, "band_gap_eV": 2.21, "gap_is_direct": true, "least_direct_gap_eV": 2.21, "density_g_per_cm3": 3.72, "volume_Å3_per_atom": 32.49, "magnetic_order": "none", "formation_energy_with_spin_orbit_eV_per_atom": -1.073, "band_gap_with_spin_orbit_eV": 1.45, "least_direct_gap_with_spin_orbit_eV": 1.45, "dimensions_of_bonding": 3, "is_polar": false, "nearest_neighbours_Å": {"Bi–Cl": 2.73, "Sn–Cl": 2.85, "In–Cl": 3.12}, "neighbours": {"Bi": "6 Cl at 2.73 Å [BiCl₆ octahedron, angles 85 to 95°]", "In": "6 Cl at 3.12 Å [InCl₆ octahedron, angles 86 to 94°]", "Sn": "6 Cl at 2.85 Å [SnCl₆ octahedron, angles 81 to 95°]", "Cl": "1 Bi at 2.73 Å, 1 Sn at 2.85 Å and 1 In at 3.12 Å"}, "lowest_mixture_of_other_formulas": [{"formula": "InCl3", "space_group": "C2/m", "share_of_atoms": 0.444, "formation_energy_eV_per_atom": -1.461, "structure_is_by_analogy": true}, {"formula": "SnCl2", "space_group": "Pnma", "share_of_atoms": 0.333, "formation_energy_eV_per_atom": -1.218, "structure_is_from": "the Materials Project"}, {"formula": "BiCl3", "space_group": "Cmc2_1", "share_of_atoms": 0.148, "formation_energy_eV_per_atom": -1.23, "structure_is_from": "our own calculations"}, {"formula": "Bi", "share_of_atoms": 0.074}], "energy_above_that_mixture_meV_per_atom": 111}, "structure": {"cell": {"a": 7.22, "c": 12.954}, "sites": [["Bi", "2c", "1/3", "2/3", 0.25], ["In", "2b", 0, 0, 0], ["Sn", "2d", "2/3", "1/3", 0.25], ["Cl", "12i", 0.013, 0.3718, 0.1287]], "relaxed_in": "r²SCAN+rVV10", "before_relaxation": {"source": "a calculated one from the Alexandria database", "space_group": "P-31c", "cell": {"a": 7.3, "c": 13.705}, "sites": [["Bi", "2c", "1/3", "2/3", 0.25], ["In", "2b", 0, 0, 0], ["Sn", "2d", "2/3", "1/3", 0.25], ["Cl", "12i", 0.014, 0.3705, 0.1351]]}}, "notes_on_the_results": {"notes": ["Through its 6 Cl, Bi shares edges with 3 Sn, and corners with 6 In. Through its 6 Cl, In shares corners with 6 Bi and 6 Sn. Through its 6 Cl, Sn shares edges with 3 Bi, and corners with 6 In.", "The formation energy is relative to rhombohedral Bi, fcc In, grey Sn and Cl₂ molecules.", "No moments survive from a start with parallel spins.", "The band gap is direct, at Γ."], "on_the_method": {"known_error": "On compounds with a large volume per atom in our tests, it missed measured formation enthalpies by 0.06 eV per atom and volumes by 1.7% on average. Its competing phases and elements may have used any of our builds. Put on one zero, their energies agreed within 0.13 meV per atom in nine of ten, but about one magnetic run in fifty ended in another state."}}, "run_times": {"relaxation_and_ground_state": ["The learned potential PET-MAD, first guess at the structure, which DFT may not use (18 atoms): 11 s on 4 vCPUs (AMD EPYC).", "r²SCAN+rVV10 single point (18 atoms, 32 k-points, spin-polarised): 6 s on 16 vCPUs (AMD EPYC).", "r²SCAN+rVV10 single point (18 atoms, 12 k-points): 7 s on 4 vCPUs (Intel Xeon).", "r²SCAN+rVV10 relaxation, 2 runs (18 atoms): 9 s (75 k-points, 2 steps) and 15 s (32 k-points, 7 steps) on 16 vCPUs (Intel Xeon).", "r²SCAN+rVV10 single point with band energies (18 atoms, 32 k-points, bands at 24 k-points): 14 s on 16 vCPUs (Intel Xeon).", "r²SCAN+rVV10 single point with band energies (18 atoms, 32 k-points, bands at 3 k-points): 23 s on 4 vCPUs (Intel Xeon).", "r²SCAN+rVV10+SOC single point with band energies, 2 runs (18 atoms, 12 k-points): 14 s (bands at 9 k-points) and 21 s (with a search for the band edges over many further k-points) on 16 vCPUs (Intel Xeon).", "Together these used 24 vCPU-minutes."]}}